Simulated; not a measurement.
{"formula": "CaY2Co", "space_group": "C2/m", "property": "magnetic ground state among collinear orders", "method": {"name": "r²SCAN", "program": "dft", "known_error": "On metals of V to Ni other than oxides and halides in our tests, it told rightly whether a magnet has a net moment or is an antiferromagnet in 82 of 96, made strong magnets' net moments 14% too large on average, and gave moments to 13 of 22 that have no magnetic order. Its competing phases and elements may have used any of our builds. Put on one zero, their energies agreed within 0.13 meV per atom in nine of ten, but about one magnetic run in fifty ended in another state."}, "notes": ["The moments are spins alone, and a site's is that within a sphere whose radius is about 0.4 of its atom's shortest bond.", "A label such as Y1 counts that element's sites, in the structure's order.", "r²SCAN puts the magnetic metals Cr, Fe and Co too low in energy beside many of their compounds, so one that has been made can seem unstable, most of all where that element is among its competing phases.", "Plain r²SCAN's moments in the antiferromagnetic metals that we tested were about right where the measured ones are large, but 1 to 2 μB too high where those are about 2 μB or less. Plain r²SCAN also gives moments, small or large, to many metals that have no magnetic order."], "caution": "Some of these results are doubtful; see the notes after them.", "values": {"magnetic_order": "antiferromagnetic", "kind_of_order_is_decided_in_this_method": true, "net_moment_μB_per_formula_unit": 0.0, "site_moments_μB": {"Y1": [0.06, -0.06], "Y2": [0.19, -0.19], "Co": [1.29, -1.29]}, "list_of_orders": [{"order": "parallel spins on Co", "energy_meV_per_magnetic_atom": 0}, {"order": "the ground state's order (spins opposed in none of the Co–Co pairs at 2.95 Å, all at 4.54 Å and none at 9.17 Å)", "energy_meV_per_magnetic_atom": 3.9}, {"order": "spins opposed in none of the Co–Co pairs at 2.95 Å, none at 4.54 Å and all at 9.17 Å", "energy_meV_per_magnetic_atom": 8.9}, {"order": "spins opposed in half of the Co–Co pairs at 2.95 Å, half at 4.54 Å and none at 9.17 Å", "energy_meV_per_magnetic_atom": 12.0}, {"order": "spins opposed in all of the Co–Co pairs at 2.95 Å, all at 4.54 Å and all at 9.17 Å", "energy_meV_per_magnetic_atom": 22}]}, "structure": {"cell": {"a": 13.849, "b": 3.628, "c": 9.269, "beta": 90.4}, "sites": [["Ca", "4i", 0.1294, 0, 0.4767], ["Y", "4i", 0.2615, 0, 0.844], ["Y", "4i", 0.476, 0, 0.1752], ["Co", "4i", 0.103, 0, 0.0321]], "relaxed_in": "r²SCAN", "starting_structure": "a calculated one from the Alexandria database"}, "ground_state": {"method": "r²SCAN", "program": "dft", "energy_above_hull_meV_per_atom": 45}, "notes_on_the_results": {"notes": ["By their coarse meshes of k-points, the list's energies can be several meV off.", "Spins are parallel out to 3.63 Å, and opposed in all of the Co–Co pairs at 4.50 Å and in none at 4.65 Å. The spins form alternating (1 0 −2) layers, 2.2 Å apart.", "This is the lowest state found from 14 collinear starts. The list's distances and energies, per Co, are from rougher runs with fewer k-points, on the structure relaxed from parallel spins. With the two compared states relaxed and with the full k-points, this state lies 6.1 meV per Co below the state whose large Co spins are parallel. The list leaves out further states, from +15.0 up."]}}